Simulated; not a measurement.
{"formula": "Ba2InSbO6", "space_group": "Fm-3m", "property": "elastic stiffness", "method": {"name": "r²SCAN, from the stresses under strains of about 1% with the atoms relaxed, at 0 K", "program": "dft", "known_error": "In our tests of r²SCAN on semiconductors and insulators without moments, the bulk modulus was typically 6% from the measured one (167 crystals), and the shear modulus 4%, mostly too high (57)."}, "notes": ["The constants are the independent ones, in Voigt's notation.", "The first three moduli are a polycrystal's, as Hill's means of Reuss's and Voigt's bounds, and they give the sound speeds and the Debye temperature. The hydrostatic bulk modulus is a single crystal's, in the limit of zero pressure. The minimum conductivity is Cahill's estimate of what vibrations alone would carry in the same solid fully disordered, at high temperature, and isn't the crystal's.", "An elastically stable crystal can still have unstable vibrations.", "The values leave out spin–orbit coupling.", "The remaining notes are on the crystal's structure and ground state.", "The gap of an oxide of Zn, Cd, In or tetravalent Sn in r²SCAN is often half the real one."], "structure": {"cell": {"a": 8.291}, "sites": [["Ba", "8c", 0.25, 0.25, 0.25], ["In", "4a", 0, 0, 0], ["Sb", "4b", 0.5, 0.5, 0.5], ["O", "24e", 0.26, 0, 0]], "relaxed_in": "r²SCAN", "starting_structure": "a calculated one from the Materials Cloud three-dimensional crystals database, as copied in the data set Massive Atomic Diversity"}, "values": {"bulk_modulus_GPa": 149, "shear_modulus_GPa": 90.1, "young_modulus_GPa": 225, "poisson_ratio": 0.25, "elastically_stable": true, "elastic_constants_GPa": {"C11": 266, "C12": 91.3, "C44": 92.0}, "density_g_per_cm3": 7.08, "hydrostatic_bulk_modulus_GPa": 149, "bulk_modulus_bounds_GPa": [149, 149], "shear_modulus_bounds_GPa": [90.1, 90.1], "universal_anisotropy_index": 0.0, "bulk_over_shear_modulus": 1.66, "young_moduli_along_x_y_z_GPa": [219, 219, 219], "linear_compressibilities_along_x_y_z_per_TPa": [2.23, 2.23, 2.23], "longitudinal_sound_speed_km_per_s": 6.17, "transverse_sound_speed_km_per_s": 3.57, "mean_sound_speed_km_per_s": 3.96, "debye_temperature_K": 486, "minimum_lattice_thermal_conductivity_W_per_m_K": 1.3}, "measured": ["Measured on Ba2InSbO6 (tetragonal): density 7.33 g/cm³."], "ground_state": {"method": "r²SCAN", "program": "dft", "energy_above_hull_meV_per_atom": 0, "magnetic_order": "none"}, "run_times": {"this_property": ["r²SCAN relaxation in a fixed cell for the elastic constants, 2 runs (10 atoms, 5×5×5 k-mesh, 5 steps): 15 s each on 4 vCPUs (AMD EPYC)."]}}